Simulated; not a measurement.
{"formula": "Sr2Pd6As", "space_group": "C2/m", "property": "plasma frequency and Fermi velocity", "method": {"name": "r²SCAN", "program": "The DFT code and BoltzTraP2 26.3.1", "known_error": "In our tests on 28 metals, its plasma frequencies missed the measured ones by 13% in the median and were mostly too high, most of all in the magnets Fe and FeSn, at 1.7 and 2.6 times the measured."}, "notes": ["BoltzTraP2 interpolated the bands from 889 irreducible k-points. The sums over the Fermi surface are at 300 K, without spin–orbit coupling. The plasma frequency is Drude's, unscreened. All electrons are taken to have one mean free path λ, which isn't calculated. Correlations that make electrons heavier are left out."], "values": {"plasma_frequency_eV": 3.69, "rms_fermi_velocity_1e5_m_per_s": 4.44, "resistivity_times_mean_free_path_1e-16_ohm_m2": 17.5, "lowest_plasma_frequency_eV": 3.2, "highest_plasma_frequency_eV": 4.4, "resistivity_times_mean_free_path_along_best_axis_1e-16_ohm_m2": 12.7, "resistivity_times_mean_free_path_along_worst_axis_1e-16_ohm_m2": 23.2}, "structure": {"cell": {"a": 10.106, "b": 5.761, "c": 6.129, "beta": 105.48}, "sites": [["Sr", "4i", 0.3637, 0, 0.1706], ["Pd", "4i", 0.1165, 0, 0.69], ["Pd", "8j", 0.1408, 0.254, 0.3125], ["As", "2a", 0, 0, 0]], "relaxed_in": "r²SCAN", "starting_structure": "a calculated one from the Alexandria database"}, "ground_state": {"method": "r²SCAN", "program": "dft", "energy_above_hull_meV_per_atom": 58, "magnetic_order": "none"}, "notes_on_the_results": {"notes": ["The plasma frequency is 4.40 eV at 27° from the normal to the ab plane, 3.35 along [10−1] and 3.20 along b, with a root mean square of 3.69. On their own k-mesh, these sums have 0.50 states per eV and atom at the Fermi level.", "The resistivity times λ is 12.7 × 10⁻¹⁶ Ω m² at 22° from the normal to the ab plane, 20.0 at 5° from [10−1] and 23.2 along b, with a harmonic mean of 17.5."]}, "run_times": {"this_property": ["r²SCAN single point with band energies, 5 runs (9 atoms, 288 k-points): from 11 s (bands at 129 k-points) to 22 s (bands at 320 k-points) on 16 vCPUs (AMD EPYC), summing to 81 s.", "BoltzTraP2, band interpolation and Boltzmann transport, 3 runs (9 atoms): from 5 s (5 bands, 355 irreducible k-points) to 7 s (5 bands, 889 irreducible k-points) on 4 vCPUs (AMD EPYC), summing to 18 s.", "Together these used 23 vCPU-minutes."]}}